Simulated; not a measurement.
{"formula": "Ni3PtO2(BO3)2", "space_group": "C2/m", "property": "a calculation that gave no result", "of": {"calculation": "magnetocrystalline anisotropy", "settings": {"functional": "r2SCAN", "self-consistent": false}}, "method": {"name": "magnetocrystalline anisotropy, for the crystal as relaxed in r²SCAN+U (U = 2.4 eV on Ni)", "program": "dft"}, "notes": ["The remaining notes are on the crystal's structure and ground state.", "In our tests on oxides of divalent Mn or Ni, the gap in r²SCAN with a U was mostly too narrow, by up to 1.8 eV.", "r²SCAN+U can choose the wrong magnetic order, or give one to a crystal that really has none."], "structure": {"cell": {"a": 16.596, "b": 3.111, "c": 5.221, "beta": 90.97}, "sites": [["Ni", "2a", 0, 0, 0], ["Ni", "4i", 0.1834, 0, 0.344], ["Pt", "2d", 0, 0.5, 0.5], ["B", "4i", 0.3488, 0, 0.1494], ["O", "4i", 0.0589, 0, 0.3418], ["O", "4i", 0.3074, 0, 0.373], ["O", "4i", 0.3203, 0, 0.9087], ["O", "4i", 0.4359, 0, 0.1693]], "relaxed_in": "r²SCAN+U (U = 2.4 eV on Ni)", "starting_structure": "a guess, made by putting other elements into another crystal's structure, and relaxing or resizing it with learned potentials"}, "ground_state": {"method": "r²SCAN+U", "program": "dft", "energy_above_hull_meV_per_atom": 0, "magnetic_order": "antiferromagnetic"}, "notes_on_the_results": {"notes": ["The anisotropy is not settled, since the spins' response to spin–orbit coupling comes out unstable. An unstable response may be the method's fault, or the calculated collinear order may be no minimum."]}, "run_times": {"this_calculation": ["r²SCAN single point with force-theorem magnetic anisotropy, stopped by an error, 3 runs (28 atoms, 48 k-points, spin-polarised): 45 s to 5.2 min each on 16 vCPUs, summing to 6.9 min."]}}